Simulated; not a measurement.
{"formula": "K4PaNb3O12", "space_group": "Im-3m", "property": "electric field gradients and quadrupole couplings", "method": {"name": "r²SCAN", "program": "dft", "known_error": "In our tests on 74 crystals, 83 quadrupole couplings of various elements lay typically 10% from the measured ones, and within 25% four times in five, though small ones can be far off."}, "notes": ["The gradients are for atoms at rest. Vzz is the tensor's principal value of largest size. A coupling is the size of eQVzz/h, for the isotope's tabulated quadrupole moment Q (Stone, IAEA, INDC(NDS)-0833, 2021). A site's number counts its element's sites in the structure's order.", "Spin–orbit coupling is left out, which can move the gradients at and beside Pa. In our tests it moved some heavy elements' by next to nothing, and Bi's in Bi₂Se₃ by over half.", "The remaining notes are on the crystal's structure and ground state.", "Few compounds of Pa have been made, so a missing competing phase is likelier than usual.", "Where empty 5f levels set the gap, that in r²SCAN can be far narrower than a hybrid functional's, and we haven't tested it against measurement."], "values": {"sites": {"K": {"Vzz_1e21_V_per_m2": 1.39, "asymmetry": 0.0, "isotope": "39K", "quadrupole_coupling_size_MHz": 2.02, "highest_NQR_line_MHz": 1.01}, "Pa": {"Vzz_1e21_V_per_m2": 0.0}, "Nb": {"Vzz_1e21_V_per_m2": -9.61, "asymmetry": 0.0, "Vzz_axis": "along ⟨100⟩ (towards a neighbouring O)", "isotope": "93Nb", "quadrupole_coupling_size_MHz": 74.3, "highest_NQR_line_MHz": 12.4}, "O1": {"Vzz_1e21_V_per_m2": 2.85, "asymmetry": 0.0, "isotope": "17O", "quadrupole_coupling_size_MHz": 1.76, "highest_NQR_line_MHz": 0.528}, "O2": {"Vzz_1e21_V_per_m2": 0.019, "asymmetry": 0.0, "isotope": "17O", "quadrupole_coupling_size_MHz": 0.012, "highest_NQR_line_MHz": 0.004}}}, "structure": {"cell": {"a": 8.181}, "sites": [["K", "8c", 0.25, 0.25, 0.25], ["Pa", "2a", 0, 0, 0], ["Nb", "6b", 0, 0.5, 0.5], ["O", "12d", 0.25, 0, 0.5], ["O", "12e", 0.2617, 0, 0]], "relaxed_in": "r²SCAN", "starting_structure": "a calculated one from the Alexandria database"}, "ground_state": {"method": "r²SCAN", "program": "dft", "energy_above_hull_meV_per_atom": 38, "magnetic_order": "none"}, "notes_on_the_results": {"notes": ["Among the atoms of Nb, Vzz lies along 3 different directions.", "By Löwdin's projections, Nb's d orbitals hold 3.05 electrons, and dxy + dx²−y² − (dxz + dyz)/2 − dz² is −0.03, with z along the axis of Vzz. These counts move charge from anions to cations, so they compare only between sites with like neighbours, and to about 0.03 electron. A positive imbalance makes Vzz more positive, but uneven p orbitals, which aren't counted, often outweigh it."]}, "run_times": {"this_property": ["r²SCAN single point with electric field gradients (20 atoms, 6×6×6 k-mesh): 24 s on 4 vCPUs (Intel Xeon).", "r²SCAN single point (20 atoms, 6×6×6 k-mesh): 24 s on 4 vCPUs (Intel Xeon).", "Together these used 3.2 vCPU-minutes."]}}